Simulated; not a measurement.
{"formula": "C14H26CoO6", "space_group": "P-1", "property": "refractive index and optical absorption", "method": {"name": "r²SCAN+rVV10 by independent particles, moved to HSE06's gap, without excitons, local fields, phonons or spin–orbit coupling", "program": "dft", "known_error": "We have no test on magnets, and in our tests on 54 other crystals with direct gaps over 1.2 eV, it missed the refractive index measured below the gap by 3% on average."}, "notes": ["The onsets share the error of HSE06's gap. In our tests on 44 magnetic insulators of 3d metals, HSE06 missed the measured gap, mostly an edge of absorption, by 0.7 eV on average, and was usually too wide.", "Coordinates of k are in the reciprocal axes of the conventional cell.", "The remaining notes are on the crystal's structure and ground state.", "Without a U, the gap in r²SCAN+rVV10 of a compound with moments on an open d shell can be several times too narrow.", "r²SCAN+rVV10 can choose the wrong magnetic order, or give one to a crystal that really has none."], "caution": "Some of these results are doubtful; see the notes after them.", "values": {"refractive_index_at_long_wavelengths": 1.62, "electronic_permittivity": 2.61, "refractive_index_at_589_nm": 1.64, "refractive_index_at_589_nm_by_polarisation": {"at 52° from a": 1.52, "at 34° from b": 1.67, "at 40° from a": 1.72}, "birefringence_at_long_wavelengths": 0.184, "birefringence_at_589_nm": 0.205, "abbe_number": 39, "onset_of_direct_absorption_at_1_per_μm_eV": 4.53, "onset_above_band_gap_eV": 0.68, "onset_of_direct_absorption_at_10_per_μm_eV": 4.57, "direct_absorption_at_589_nm_per_μm": 0, "efficiency_of_an_ideal_solar_cell_0.5_μm_thick_by_direct_absorption_percent": 0.0}, "structure": {"cell": {"a": 5.236, "b": 8.725, "c": 8.949, "alpha": 74.57, "beta": 80.57, "gamma": 77.87}, "sites": [["Co", "1a", 0, 0, 0], ["H", "2i", -0.0303, 0.4738, 0.6767], ["H", "2i", 0.2165, 0.786, 0.5], ["H", "2i", 0.1778, 0.1892, 0.2655], ["H", "2i", 0.2071, 0.5692, 0.815], ["H", "2i", 0.2526, 0.4585, 1.0093], ["H", "2i", 0.2629, 0.5802, 0.4914], ["H", "2i", 0.24, 0.9097, 0.6818], ["H", "2i", 0.2967, 0.147, 0.4491], ["H", "2i", 0.3736, 0.3166, 0.3012], ["H", "2i", 0.44, 0.0383, 0.7083], ["H", "2i", 0.4941, 0.7046, 0.3882], ["H", "2i", 0.4942, 0.4222, 0.8571], ["H", "2i", 0.502, 0.8506, 0.9505], ["C", "2i", -0.008, 0.3529, 0.7512], ["C", "2i", 0.1369, 0.7573, 0.284], ["C", "2i", 0.1521, 0.32, 0.8708], ["C", "2i", 0.285, 0.7018, 0.425], ["C", "2i", 0.2816, 0.4516, 0.8875], ["C", "2i", 0.3444, 0.1919, 0.3234], ["C", "2i", 0.4114, 0.9127, 0.7352], ["O", "2i", 0.1406, 0.9011, 0.2061], ["O", "2i", 0.2032, 0.1828, 0.9664], ["O", "2i", 0.3441, 0.858, 0.9002]], "relaxed_in": "r²SCAN+rVV10", "starting_structure": "a measured one from the Crystallography Open Database"}, "ground_state": {"method": "r²SCAN+rVV10", "program": "dft", "energy_above_hull_meV_per_atom": 120, "magnetic_order": "ferromagnetic", "kind_of_order_is_decided_in_this_method": false}, "notes_on_the_results": {"notes": ["Every transition is moved up by 2.26 eV, which makes the least direct gap 3.92 eV, as in HSE06. The band gap in HSE06 is 3.85 eV, and without a phonon or the flip of a spin nothing is absorbed between the two.", "The transition across r²SCAN+rVV10's least direct gap, at the zone-boundary point k = (0, 0, 0.5), is forbidden or nearly so: its Kane energy 2|p|²/m is under 0.01 eV. The first transition at that point whose mean Kane energy is 1 eV or more lies 2.25 eV higher.", "Direct absorption that is under 1 per μm, but can still matter in a thick piece, begins at the least direct gap of 3.92 eV.", "Some polarisation reaches 1 per μm at 4.30 eV, but from 4.35 to 4.52 eV none does, and only at 5.93 eV do they all. The first polarisation lies at 38° from c and the last at 46° from b, 58° apart. In between, the strongest absorption falls back to 0.01 per μm, at 5.19 eV.", "Up to 11 eV, the mean ε₂, smoothed by 0.1 eV, has peaks of 0.59 at 4.6 eV, 3.1 at 6.0 eV, 0.81 at 7.9 eV and 1.8 at 9.0 eV.", "The shift exceeds the gap that it corrects, so the strength of the absorption near the edge is uncertain. Where that absorption is strong, the index is uncertain too, even at long wavelengths. In a magnet one shift for all transitions is crude, and those within an ion's own shell, which colour many such crystals, are missing.", "A weaker band lies below the main absorption, and the onset at 1 per μm may be either's.", "The remaining notes are on the crystal's structure and ground state.", "Its volume ends 8% smaller than in the measured structure from which it began. The calculation leaves out thermal and zero-point expansion.", "The magnetic order is undecided, since the lowest states are too close to rank with confidence."]}, "run_times": {"this_property": ["HSE06 single point with band energies (47 atoms, 24 k-points, bands at 4 k-points, spin-polarised): 60 s on 16 vCPUs (AMD EPYC).", "r²SCAN+rVV10 single point with independent-particle optics (47 atoms, 120 k-points, 60-point k-mesh for the optics, 176 bands, k·p interpolation between the k-points, spin-polarised): 90 s on 16 vCPUs (Intel Xeon).", "r²SCAN+rVV10 single point with independent-particle optics (47 atoms, 120 k-points, 1 k-point for the optics, 64 empty bands, spin-polarised): 2.4 min on 16 vCPUs (Intel Xeon).", "Together these used 78 vCPU-minutes."]}}